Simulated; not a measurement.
{"formula": "CsTl2GaF6", "space_group": "R-3m", "property": "electric field gradients and quadrupole couplings", "method": {"name": "r²SCAN", "program": "dft", "known_error": "In our tests on 74 crystals, 83 quadrupole couplings of various elements lay typically 10% from the measured ones, and within 25% four times in five, though small ones can be far off."}, "notes": ["The gradients are for atoms at rest. Vzz is the tensor's principal value of largest size. A coupling is the size of eQVzz/h, for the isotope's tabulated quadrupole moment Q (Stone, IAEA, INDC(NDS)-0833, 2021).", "Spin–orbit coupling is left out, which can move the gradients at and beside Tl. In our tests it moved some heavy elements' by next to nothing, and Bi's in Bi₂Se₃ by over half.", "We haven't compared a gradient at Tl with measurement, so the known error doesn't cover it.", "The remaining notes are on the crystal's structure and ground state.", "Without spin–orbit coupling, the gap in r²SCAN of a halide of Tl or Pb is typically about 10% too narrow.", "With spin–orbit coupling a gap in r²SCAN is usually too narrow, so it needn't be nearer the real one than the gap without."], "structure": {"cell": {"a": 5.987, "c": 20.186}, "sites": [["Cs", "3a", 0, 0, 0], ["Tl", "6c", 0, 0, 0.2106], ["Ga", "3b", 0, 0, 0.5], ["F", "18h", 0.1524, 0.8476, 0.5526]], "relaxed_in": "r²SCAN", "starting_structure": "a calculated one from the Alexandria database"}, "values": {"sites": {"Cs": {"Vzz_1e21_V_per_m2": -15.3, "asymmetry": 0.0, "isotope": "133Cs", "quadrupole_coupling_size_MHz": 1.27, "highest_NQR_line_MHz": 0.271}, "Tl": {"Vzz_1e21_V_per_m2": -1.43, "asymmetry": 0.0}, "Ga": {"Vzz_1e21_V_per_m2": 1.18, "asymmetry": 0.0, "Vzz_axis": "along c", "isotope": "69Ga", "quadrupole_coupling_size_MHz": 4.89, "highest_NQR_line_MHz": 2.45}, "F": {"Vzz_1e21_V_per_m2": 7.26, "asymmetry": 0.08}}}, "ground_state": {"method": "r²SCAN", "program": "dft", "energy_above_hull_meV_per_atom": 13, "magnetic_order": "none"}, "notes_on_the_results": {"notes": ["By Löwdin's projections, Ga's p orbital along the axis of Vzz holds 0.36 electrons, and the two across it 0.40 each on average. These counts move charge from anions to cations, so they compare only between sites with like neighbours, and to about 0.03 electron. In our tests an imbalance of under 0.2 electron followed the gradient poorly."]}, "run_times": {"this_property": ["r²SCAN single point with electric field gradients (10 atoms, 196 k-points): 11 s on 4 vCPUs (Intel Xeon).", "r²SCAN single point (10 atoms, 196 k-points): 9 s on 4 vCPUs (Intel Xeon).", "Together these used 80 vCPU-seconds."]}}